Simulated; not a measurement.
{"formula": "Na2SrPuF8", "space_group": "I-4m2", "property": "effective masses", "method": {"name": "r²SCAN without spin–orbit coupling or phonons, as the bare bands' conductivity masses, averaged over each edge's carriers at 300 K", "program": "The DFT code and BoltzTraP2 26.3.1"}, "notes": ["A carrier's mass is the harmonic mean over directions.", "The distance to the next band is the least at one k-point, among the states within 0.1 eV of the edge.", "The masses are averaged over magnetic domains.", "A density-of-states mass is that of one band with both spins which would hold as many carriers.", "The moments are held in their order, which a real crystal may have lost at 300 K. Another order, even of nearly the same energy, can halve or double a heavy mass.", "Values are capped at 50 mₑ. A heavier mass is only rough, and the interpolation's noise can make it far too light.", "In reality an actinide's 5f bands are much changed by spin–orbit coupling and by correlation, which are left out, so the figures for any edge that is made of them are only a rough guide.", "Coordinates of k are in the reciprocal axes of the conventional cell.", "The remaining notes are on the crystal's structure and ground state.", "A partly filled 5f shell has several states in r²SCAN, and a calculation can end in one that is up to 0.1 eV per atom above the lowest, with another gap and another ranking of the magnetic orders.", "r²SCAN puts the filled 5f levels of plutonium too high and the empty ones too low, so the real gap may be much wider than r²SCAN's, as it was by 1.5 to 2 eV in our tests of three dioxides.", "r²SCAN can choose the wrong magnetic order, or give one to a crystal that really has none."], "caution": "Some of these results are doubtful; see the notes after them.", "values": {"electron_mass_mₑ": "over 50", "electron_masses_by_direction_mₑ": {"in the ab plane": 44, "along c": "over 50"}, "electron_density_of_states_mass_mₑ": 25, "effective_density_of_conduction_states_at_300_K_per_cm3": 3.1e+21, "conduction_bottom_at": "zone-boundary point k = (0.5, 0, 0.5)", "distance_to_the_next_conduction_band_of_its_spin_eV": 0.01, "distance_to_the_conduction_bottom_of_the_other_spin_eV": 0.98, "hole_mass_mₑ": 33, "hole_masses_by_direction_mₑ": {"in the ab plane": "over 50", "along c": 18}, "hole_density_of_states_mass_mₑ": 18, "effective_density_of_valence_states_at_300_K_per_cm3": 1.9e+21, "valence_top_at": "zone-boundary point k = (0.5, 0.5, 0)", "distance_to_the_next_valence_band_of_its_spin_eV": 0.17, "distance_to_the_valence_top_of_the_other_spin_eV": 1.78}, "structure": {"cell": {"a": 5.524, "c": 11.214}, "sites": [["Na", "2a", 0, 0, 0], ["Na", "2c", 0, 0.5, 0.25], ["Sr", "2b", 0, 0, 0.5], ["Pu", "2d", 0, 0.5, 0.75], ["F", "16j", 0.2342, 0.2625, 0.868]], "relaxed_in": "r²SCAN", "starting_structure": "a calculated one from the Alexandria database"}, "ground_state": {"method": "r²SCAN", "program": "dft", "energy_above_hull_meV_per_atom": 1, "magnetic_order": "ferromagnetic", "kind_of_order_is_decided_in_this_method": false}, "notes_on_the_results": {"notes": ["Electrons, whose edge lies at the zone-boundary point k = (0.5, 0, 0.5): 44.5 mₑ in the ab plane and 1100 along c, with a harmonic mean of 65. Their density-of-states mass, that of one band with both spins which would hold as many carriers as all their valleys do, is 24.7 mₑ. At the edge's own wavevector, the next band of its spin lies 0.08 eV higher. Among the states within 0.1 eV of the edge, that vertical distance falls to about 0.01 eV. The other spin's edge lies about 0.98 eV higher.", "Holes, whose edge lies at the zone-boundary point k = (0.5, 0.5, 0): 58 mₑ in the ab plane and 17.9 along c, with a harmonic mean of 33.1. Their density-of-states mass, that of one band with both spins which would hold as many carriers as all their valleys do, is 17.7 mₑ. At the edge's own wavevector, the next band of its spin lies 0.25 eV lower. Among the states within 0.1 eV of the edge, that vertical distance falls to about 0.17 eV. The other spin's edge lies about 1.78 eV lower.", "The gap of these bands, 1.79 eV, is well under HSE06's, 3.91, so their edges may be other states than the real ones, or have other shapes.", "The remaining notes are on the crystal's structure and ground state.", "The ground state's moments on plutonium are the spins alone, without the orbital moments that spin–orbit coupling brings. The real moments on plutonium, and their order, may be quite different, or they may vanish.", "The magnetic order is undecided, since the lowest states are too close to rank with confidence.", "A distortion to a lower symmetry shifts atoms by up to 0.03 Å, which is averaged out in the structure that is given."], "on_the_method": {"known_error": "We have no test on magnets or on bands as narrow as its electrons' and holes', whose masses depend strongly on the functional, and whose real carriers often hop as small polarons."}}, "run_times": {"this_property": ["r²SCAN single point with band energies, 5 runs (12 atoms, 245 k-points, spin-polarised): from 23 s (bands at 62 k-points) to 41 s (bands at 320 k-points) on 16 vCPUs, summing to 2.9 min.", "BoltzTraP2, band interpolation and Boltzmann transport (12 atoms, 5 bands, 67 irreducible k-points): 4 s on 4 vCPUs (AMD EPYC).", "Together these used 47 vCPU-minutes."]}}